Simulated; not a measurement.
{"formula": "ZrPdP", "space_group": "P-62m", "property": "Bader charges", "method": {"name": "r²SCAN, with Bader's analysis of the density", "program": "our DFT code", "known_error": "In our tests on over 100 crystals, our DFT code's and VASP's mean charges of an element differed by 0.01 e in the median, and by about 0.3 e at most, in perchlorates, where our DFT code's match a calculation with all the electrons."}, "notes": ["Sites are numbered by element in the order of the structure's list, and are given only where an element's atoms differ by 0.05 e or more.", "A Bader charge is not an oxidation state: in a salt it's usually smaller, and in an alloy it also counts how the atoms share the space.", "Our own script averages the atoms' charges, and gives any maximum of the density on a bond between two like atoms of a non-metal or metalloid to those atoms.", "Electrons between the atoms, as in an electride, count as an atom's unless the density has a maximum there."], "caution": "The crystal's structure or ground state is in some doubt; see the notes after the results.", "structure": {"cell": {"a": 6.533, "c": 3.905}, "sites": [["Zr", "3f", 0.4015, 0, 0], ["Pd", "3g", 0.7348, 0, 0.5], ["P", "1a", 0, 0, 0], ["P", "2d", "1/3", "2/3", 0.5]], "relaxed_in": "r²SCAN", "starting_structure": "a calculated one from the Alexandria database"}, "values": {"mean_charges_e": {"Zr": 1.63, "Pd": -0.53, "P": -1.1}, "charges_of_unlike_sites_e": {"P1": -0.88, "P2": -1.21}, "mean_basin_volumes_Å3": {"Zr": 13.7, "Pd": 17.0, "P": 17.4}}, "ground_state": {"method": "r²SCAN", "program": "our DFT code", "energy_above_hull_meV_per_atom": 50, "magnetic_order": "none"}, "notes_on_the_results": {"notes": ["The remaining notes are on the crystal's structure and ground state.", "Another structure of this formula, one built by analogy with a form of ZrPdSb, in space group Pnma, lies 23 meV per atom below the crystal."]}, "run_times": {"this_property": ["Our DFT code, r²SCAN single point with Bader charges (9 atoms, 832 k-points): 41 s on 4 vCPUs (Intel Xeon)."]}}